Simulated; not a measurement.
{"formula": "Ni2Fe3P6TeO24", "space_group": "R3", "property": "band gap", "method": {"name": "HSE06, without phonons or spin–orbit coupling, but for the values that name the coupling", "program": "dft", "known_error": "In our tests on 44 magnetic insulators of 3d metals, HSE06 missed the measured gap, mostly an edge of absorption, by 0.7 eV on average, and was usually too wide."}, "notes": ["The least direct gap is taken within one spin.", "HSE06 can hold up moments and open a false gap in a compound that is really a metal, as many with one d electron or a mixed valence are.", "That is with the moments along c, and is only an estimate, since a magnet's band edges may be other states in the two methods.", "Coordinates of k are in the reciprocal axes of the conventional cell.", "The remaining notes are on the crystal's structure and ground state.", "r²SCAN+U can choose the wrong magnetic order, or give one to a crystal that really has none."], "caution": "The crystal's structure or ground state is in some doubt; see the notes after the results.", "values": {"band_gap_eV": 1.35, "gap_type": "between opposite spins", "valence_top_at": "zone-boundary point k = (0.5, 0, 0.5)", "conduction_bottom_at": "Γ", "least_direct_gap_eV": 2.38, "least_direct_gap_at": "Γ", "band_gap_with_spin_orbit_eV": 1.35, "sizes_of_the_largest_moments_within_atomic_spheres_μB": {"Fe": 4.06, "Ni": 1.77, "O": 0.14, "Te": 0.13}}, "structure": {"cell": {"a": 8.622, "c": 20.339}, "sites": [["Ni", "3a", 0, 0, -0.0013], ["Ni", "3a", 0, 0, 0.495], ["Fe", "3a", 0, 0, 0.1392], ["Fe", "3a", 0, 0, 0.3494], ["Fe", "3a", 0, 0, 0.6409], ["P", "9b", 0.0054, 0.7066, 0.2435], ["P", "9b", 0.0287, 0.359, 0.4117], ["Te", "3a", 0, 0, 0.8489], ["O", "9b", -0.0022, 0.2223, 0.8136], ["O", "9b", 0.002, 0.8015, 0.3051], ["O", "9b", -0.0012, 0.1692, 0.4195], ["O", "9b", 0.017, 0.8386, 0.9185], ["O", "9b", 0.1336, 0.6686, 0.8481], ["O", "9b", 0.1532, 0.4664, 0.3569], ["O", "9b", 0.1631, 0.6724, 0.2374], ["O", "9b", 0.1706, 0.4844, 0.7349]], "relaxed_in": "r²SCAN+U (U = 2.4 eV on Ni and 2.5 eV on Fe)", "starting_structure": "a calculated one from the Materials Project"}, "ground_state": {"method": "r²SCAN+U", "program": "dft", "energy_above_hull_meV_per_atom": 48, "band_gap_eV": 0.6, "band_gap_with_spin_orbit_eV": 0.6, "magnetic_order": "ferrimagnetic", "kind_of_order_is_decided_in_this_method": false}, "notes_on_the_results": {"notes": ["The valence top is in the spin of the positive moments, and the conduction bottom in the other.", "Spin–orbit coupling doesn't change the gap in r²SCAN+U on this structure, and so is taken not to change HSE06's.", "The remaining notes are on the crystal's structure and ground state.", "The magnetic order is undecided, since the lowest states are too close to rank with confidence."]}, "run_times": {"this_property": ["HSE06 single point with band energies (36 atoms, 16 k-points, bands at 3 k-points, spin-polarised): 2.3 min on 16 vCPUs (AMD EPYC)."]}}